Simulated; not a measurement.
{"what": "Modifying a surface, as before an etch: O replaced by 2 Br, on bare monoclinic HfO₂(-111)", "coverage": "7 exchanges in the cell, which is 5.3 per nm², or 7/3 for each (1×1) cell of the unreconstructed face", "series": "The coverage changes, through 1, 2, 4, 7 and 9 in the cell.", "method": "Plane-wave PAW DFT in our DFT code, with a smooth cutoff centred on 570 eV, a Γ-centred 2×2 mesh, a dipole correction, and Gaussian smearing of 0.02 eV, extrapolated to zero. Slabs and gases were relaxed in r²SCAN+rVV10. RPBE, rev-vdW-DF2 and HSE06 are single points on the r²SCAN+rVV10 structures and lattice, and of those only rev-vdW-DF2 has dispersion. The cell keeps the untreated lattice, so a modified layer can be strained. Energies have no zero-point, thermal or spin–orbit terms, and none is a barrier. Each slab's energy had a search for lower electronic states, spin-polarised ones included (a lighter one in HSE06). Each gas is the lowest of a few shapes, in each functional's own lowest spin, which needn't be the measured ground state.", "starting_surface": "Hf₃₆O₇₂, over 131.0 Å². The slab was cut from the bulk crystal, with 3 trilayers, of which the lowest is held. Its back is bare and relaxed.", "search": "Basin hopping with short anneals, on the learned potentials PET-MAD-XS and PET-MAD-S (1.6), which have no spin, tried 12,239 structures, with the added atoms on the surface, in its bonds and beneath it. From the lowest, 200 more were tried on another learned potential. The lowest structures on like materials, at a neighbouring coverage (after a further search) and with other added elements were also tried here, first on a learned potential. The surface's own atoms could move, but none was added or lost beyond the exchange, which fixes only the net composition. A structure didn't count if a molecule had come off, if two like added atoms had bonded, if one lay among the held atoms, or if it stood over 6 Å above the starting top. DFT calculated 19 of them and relaxed 6, with PET-MAD-S choosing the optimiser's steps. The lowest in this cell needn't be the real surface's form, nor one that it can reach.", "known_errors": "This surface's values haven't been checked against measurements. On elemental metals, r²SCAN+rVV10 overbound 14 measured adatoms by a mean 12% of their bonds (0.41 eV), and RPBE erred by 5%. Against nine measured enthalpies of reactions among main-group gases, the bare electronic energies were off by a mean 2% (0.16 eV) in r²SCAN+rVV10, 8% in RPBE, 5% in rev-vdW-DF2 and 2% in HSE06. Against four of tungsten's fluorides, which also lack spin–orbit coupling, r²SCAN+rVV10 overbound by a mean 7% (0.9 eV). Removal energies haven't been checked against measurements, and aren't etch rates. They can jump by several eV between coverages, with how well the hole heals. Of about 1,600 whose remaining atoms another calculation also reached, a fifth were over 10% lower with the rest in its lowest known form. RPBE's removal energies can be far below the others'. In one test each on Si, TiN and HfO₂, relaxing the slabs in RPBE at its own volume raised them by 1, 5 and 19% (up to 0.65 eV), which closed under a fifth of that difference. A second search, twice as hard and from another seed, ended over 0.05 eV a cell above or below the first in 3 of 78 plain overlayers, and in 33 of 76 rebuilt layers. Those 33 differed by a median 3% of the mean reaction energy (0.04 eV), and four by over 10%. On the same structures and one k-point, VASP differed from our DFT code by a mean 0.7% in both 173 reaction energies (0.01 eV) and 100 removal energies (0.03 eV). Lower structures can still have been missed. A rebuilt layer's shift of levels depends on the structure that its search ended in, which all the methods share. In 76 such layers a second search moved it by a mean 22% (0.24 eV) in r²SCAN+rVV10, and by up to 2 eV, with a change of sign. It moved 78 plain overlayers' shifts by a mean 4%, and seven of those by 0.05 to 0.5 eV.", "lowest_structure_in_r²SCAN+rVV10": "Back bonds broken in the cell, besides those of the atoms that were exchanged: 4. Added atoms that lie beneath a neighbour: 1. Atoms other than H, N, O, S and halogens that lie over 1.2 Å from the starting places that they best match: 2 Hf (up to 5.0 Å; 2 lifted by over 1.5 Å, and at most 3.4).", "reaction_energies_eV (negative is downhill)": [{"reaction": "O(surface) + 2 HBr(g) → 2 Br(surface) + H₂O(g)", "mean_from_the_starting_surface": {"r²SCAN+rVV10": -0.97, "RPBE": -0.2, "rev-vdW-DF2": -0.77, "HSE06": -0.67}, "methods_on_its_sign": "they agree", "mean_from_4_to_7_in_the_cell": {"r²SCAN+rVV10": 0.23, "RPBE": 0.41, "rev-vdW-DF2": 0.23, "HSE06": 0.34}}, {"reaction": "O(surface) + Br₂(g) → 2 Br(surface) + 1/2 O₂(g)", "mean_from_the_starting_surface": {"r²SCAN+rVV10": 0.47, "RPBE": 1.21, "rev-vdW-DF2": 0.77, "HSE06": 0.86}, "methods_on_its_sign": "they agree"}], "taking_off_an_atom": {"about": "The energy to take one atom of the surface into the gas, alone or with ligands from within 5 Å. PET-MAD-S ranked up to 12 unlike atoms that have enough within that reach, mostly with only their own and the nearest others, and DFT relaxed what the easiest of those left behind. That had no further search, so each value is an upper bound on its reaction's energy in this cell. A lone atom was taken from a modified site. Bonds and moves are net changes, since a like atom can drop into the hole. Only these products were tried.", "from_this_surface": [{"leaves_as": "HfBr₄(g)", "its_unpaired_electrons_in_r²SCAN+rVV10": 0, "energy_eV": {"r²SCAN+rVV10": 2.73, "RPBE": -0.17, "rev-vdW-DF2": 2.23, "HSE06": 1.32}, "methods_on_the_sign": "they disagree, though the two with dispersion agree", "bonds_cut": {"Hf–O": 1, "Hf–Br": 5}, "its_ligands": "It had 4 of its 4 ligands, but by the net change it left 1 of those behind, and took 1 from other atoms.", "atoms_tried": 10, "largest_move_of_the_rest_Å": 1.49}]}, "the_modified_layer": {"about": "All in r²SCAN+rVV10, as means over each group. For the surface's own atoms, two numbers are the values before and after the modification. Bonds are judged by distance. A back bond joins two of the starting surface's atoms, other than H and terminal groups, and counts as broken once it's 25% longer or another atom has gone into it. ICOHP (more negative for a stronger covalent bond, and not a bond energy) and the bond order ICOBI come from our DFT code's own, still provisional projection, and compare only between bonds of the same elements. Bader's charges are left out where their basins are in doubt. Löwdin's depend on the projection, and show only trends.", "added_atoms": [{"atoms": "10 Br, bonded to 2 Hf", "height_over_those_Å": 1.41, "Bader_charge_e": -0.62, "Löwdin_charge_e": -0.2, "Br–Hf": {"length_Å": 2.733, "range_Å": [2.58, 3.0], "ICOHP_eV": -3.13, "ICOBI": 0.53}}, {"atoms": "3 Br, bonded to 1 Hf", "height_over_those_Å": 1.71, "Bader_charge_e": -0.58, "Löwdin_charge_e": -0.25, "Br–Hf": {"length_Å": 2.495, "ICOHP_eV": -5.25, "ICOBI": 1.05}}, {"atoms": "1 Br, bonded to 2 Hf, with at least one of those over 0.6 Å above it", "height_over_those_Å": 0.64, "Bader_charge_e": -0.63, "Löwdin_charge_e": -0.26, "Br–Hf": {"length_Å": 2.83, "range_Å": [2.68, 2.98], "ICOHP_eV": -2.75, "ICOBI": 0.5}}], "lowest_and_highest_added_atom_over_the_starting_top_Å": [-2.04, 4.3], "mean_distance_to_the_nearest_like_added_atom_Å": {"Br": 3.46}, "the_surface's_atoms": [{"atoms": "6 Hf, bonded to 1 Br of the added atoms", "rise_Å": 0.04, "Bader_charge_e": [2.7, 2.67], "change_of_Löwdin_charge_e": -0.11, "back_bonds_an_atom": {"before": 6.2, "kept": 5.7, "lost_in_the_exchange": 0.5}, "kept_back_bonds": {"to": "O", "length_Å": [2.118, 2.111], "ICOHP_eV": [-4.72, -4.72], "ICOBI": [0.584, 0.567]}}, {"atoms": "5 Hf, bonded to 2 Br of the added atoms", "rise_Å": -0.1, "Bader_charge_e": [2.69, 2.62], "change_of_Löwdin_charge_e": -0.14, "back_bonds_an_atom": {"before": 6.6, "kept": 4.8, "lost_in_the_exchange": 1.8}, "kept_back_bonds": {"to": "O", "length_Å": [2.201, 2.097], "ICOHP_eV": [-3.93, -4.84], "ICOBI": [0.475, 0.591]}}, {"atoms": "1 lifted Hf, bonded to 4 Br of the added atoms", "rise_Å": 3.42, "Bader_charge_e": [2.69, 2.38], "change_of_Löwdin_charge_e": -0.45, "back_bonds_an_atom": {"before": 6.0, "kept": 1.0, "broken": 2.0, "lost_in_the_exchange": 3.0}, "kept_back_bonds": {"to": "O", "length_Å": [2.15, 1.907], "ICOHP_eV": [-4.29, -7.5], "ICOBI": [0.538, 1.04]}}, {"atoms": "1 lifted Hf, bonded to 5 Br of the added atoms", "rise_Å": 2.21, "Bader_charge_e": [2.69, 2.39], "change_of_Löwdin_charge_e": -0.5, "back_bonds_an_atom": {"before": 6.0, "kept": 1.0, "broken": 2.0, "lost_in_the_exchange": 3.0}, "kept_back_bonds": {"to": "O", "length_Å": [2.255, 2.066], "ICOHP_eV": [-3.74, -5.07], "ICOBI": [0.481, 0.636]}}], "broken_back_bonds_in_the_cell": 4}, "levels_eV": {"about": "The edges are the highest filled and lowest empty levels on the mesh, from the vacuum over the top face. The whole slab's are often states of its untreated back. They are a thin slab's, which may be surface states, and aren't the bulk's ionisation energy or electron affinity.", "edges": {"r²SCAN+rVV10": {"before": {"whole_slab": [-6.84, -2.36]}, "after": {"whole_slab": [-7.32, -4.23]}}, "HSE06": {"before": {"whole_slab": [-7.53, -1.91]}, "after": {"whole_slab": [-7.8, -3.88]}}}, "rise_of_the_vacuum_level_over_the_held_atoms'_potential": {"r²SCAN+rVV10": 1.56, "RPBE": 1.55, "rev-vdW-DF2": 1.39, "HSE06": 1.62}}, "other_structures": {"others_that_r²SCAN+rVV10_relaxed_to_within_0.01_to_0.2_eV_a_cell": 0}, "structure": {"about": "Relaxed in r²SCAN+rVV10, in Cartesian Å, and without its 44 deepest atoms.", "cell": [[11.87, 0.0, 0.0], [-4.945, 11.033, 0.0], [0.0, 0.0, 28.0]], "added": ["Br 7.60 0.24 15.08", "Br -1.00 10.20 14.50", "Br 5.87 3.18 13.68", "Br 9.35 3.66 12.65", "Br -0.93 7.03 12.46", "Br 4.96 10.99 12.45", "Br -3.77 9.67 12.24", "Br 1.46 9.55 11.86", "Br 6.85 6.44 11.58", "Br 0.58 2.72 11.54", "Br 3.32 5.91 11.51", "Br 3.56 1.18 11.27", "Br 5.84 3.74 9.82", "Br 0.34 10.81 8.74"], "others": ["Hf 7.75 1.68 13.03", "Hf -1.19 9.66 12.08", "O 7.18 1.38 11.24", "O 3.98 9.02 10.26", "O -1.66 8.94 10.21", "O -2.36 5.39 10.15", "O 9.65 1.69 9.92", "Hf -1.34 3.57 9.89", "Hf 5.08 7.37 9.86", "O 0.02 5.17 9.78", "Hf 5.20 10.68 9.71", "O 6.37 8.88 9.69", "Hf -1.15 6.98 9.66", "O 0.22 0.25 9.62", "Hf -3.55 9.50 9.43", "Hf 7.69 1.85 9.43", "O 0.85 7.56 9.41", "Hf 1.86 5.63 9.33", "Hf 2.25 9.01 9.27", "Hf 1.55 1.78 9.16", "Hf 7.79 5.49 9.14", "O 2.36 3.73 8.89", "O 3.20 10.98 8.87", "O -3.18 7.43 8.85", "O 8.67 3.61 8.68", "O 3.31 7.17 8.67", "O 2.42 0.02 8.56", "O -0.21 2.73 8.40", "O 6.05 6.45 8.37", "O 5.20 10.27 7.63", "O -1.12 6.58 7.63", "O 4.39 2.72 7.52", "O -3.96 9.30 7.26", "O 7.25 1.89 7.26", "O 1.62 5.66 7.26", "O 2.36 9.16 7.15", "O 8.05 5.53 7.06", "O 1.74 1.89 7.02", "Hf 2.87 3.74 6.80", "Hf -2.80 7.50 6.75", "Hf 8.42 0.09 6.75", "O -1.51 9.07 6.66", "O 4.07 5.39 6.60", "O 9.65 1.70 6.59", "Hf -2.67 10.92 6.48", "Hf 8.50 3.49 6.48", "Hf 2.94 7.19 6.47", "Hf -0.28 2.29 6.30", "Hf 5.98 5.95 6.28", "O -1.41 4.12 6.28", "O 4.88 7.80 6.24", "Hf 0.38 9.61 6.19", "Hf 5.45 2.02 6.07", "Hf 6.17 9.41 6.06", "Hf -0.13 5.71 6.04", "O 4.20 0.39 6.02", "O 6.51 3.97 5.76"]}, "beyond_DFT": {"method": "The RPA is exact exchange and the random-phase approximation's correlation on PBEsol's orbitals, in our DFT code, as single points without spin on the r²SCAN+rVV10 structures, and rSE adds renormalised single excitations. The slabs have one shifted k-point, or 2×2 where that needed a large correction, and 10 Å or more of vacuum, and the response a cutoff of 200 eV, with our DFT code's own corrections for the mesh and that cutoff. A 2×2 mesh moved three such energies by at most 2%, and six with large corrections by 1 to 22% (about 0.02 eV at most). 400 eV moved three on Si(100) by about 1%. These values haven't been checked against measurements.", "k_mesh": "1×1", "reaction": "O(surface) + 2 HBr(g) → 2 Br(surface) + H₂O(g)", "mean_from_the_starting_surface_eV": {"RPA": -0.82, "RPA+rSE": -0.84}, "doubts": ["rSE may overbind on a metal with an empty d shell: against 13 measured adsorptions on TiO₂ it did so by a mean 29% (0.23 eV), where the plain RPA erred by 8%."]}, "run_times": ["r²SCAN+rVV10 relaxation of the starting surface in our DFT code, with other functionals' single points (108 atoms): 774 s on 16 vCPUs (AMD EPYC).", "r²SCAN+rVV10 relaxations of a gas in our DFT code, with other functionals' single points, 5 runs (2 to 5 atoms): 143 to 800 s each on 8 vCPUs (AMD EPYC).", "relaxations with the treatment undone, on the learned potential PET-MAD-S (1.6): 122 s on 16 vCPUs (AMD EPYC).", "HSE06 single points in our DFT code, from r²SCAN+rVV10's states, 2 runs (108 to 115 atoms): 64 to 129 s each on one H200.", "basin hopping on the learned potentials PET-MAD-XS and PET-MAD-S (1.6), 4 runs (115 atoms): 3,109 to 4,595 s each on 16 vCPUs (AMD EPYC, Intel Xeon).", "random changes to structures, with no calculation: 9 s on 4 vCPUs (AMD EPYC).", "relaxations with a learned potential, and not DFT, 5 runs (115 atoms): 1 to 16 s each on one shared H100.", "r²SCAN+rVV10 relaxations of a coverage's candidates in our DFT code, with other functionals' single points (115 atoms): 2,909 s on 16 vCPUs (AMD EPYC).", "r²SCAN+rVV10 relaxations of the surfaces that products leave behind, in our DFT code, with other functionals' single points (110 atoms): 747 s on 16 vCPUs (AMD EPYC).", "the RPA on PBEsol's orbitals, in our DFT code, 3 runs (2 to 115 atoms): 13 to 74 s each on one H200.", "the RPA on PBEsol's orbitals, in our DFT code (3 atoms): 14 s on one H100."]}